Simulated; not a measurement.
{"formula": "Li2Ag3NpS6", "space_group": "C2/m", "property": "magnetic ground state among collinear orders", "method": {"name": "r²SCAN", "program": "dft", "known_error": "On compounds of Ce, Yb and the actinides in our tests, it told rightly whether a magnet has a net moment or is an antiferromagnet in 29 of 41, and gave moments to 30 of 43 that have no magnetic order."}, "notes": ["The moments are spins alone, and a site's is that within a sphere whose radius is about 0.4 of its atom's shortest bond.", "A label such as Ag1 counts that element's sites, in the structure's order.", "A partly filled 5f shell has several states in r²SCAN, and a calculation can end in one that is up to 0.1 eV per atom above the lowest, with another gap and another ranking of the magnetic orders.", "The moments on neptunium are the spins alone, without the orbital moment, which opposes the spin and is usually as large or larger. The real moments on neptunium, and their order, may be quite different, or they may vanish.", "The fillings of the 5f orbitals in these states weren't compared, so some of the difference between them may not be a coupling of the spins.", "r²SCAN puts the filled 5f levels of neptunium too high and the empty ones too low, which can close a gap.", "r²SCAN can give a metal moments that are too large, or that the real one lacks, and can choose the wrong order."], "caution": "Some of these results are doubtful; see the notes after them.", "structure": {"cell": {"a": 6.634, "b": 11.519, "c": 6.336, "beta": 110.64}, "sites": [["Li", "4g", 0, 0.1703, 0], ["Ag", "2c", 0, 0, 0.5], ["Ag", "4h", 0, 0.3476, 0.5], ["Np", "2b", 0, 0.5, 0], ["S", "4i", 0.2381, 0, 0.2126], ["S", "8j", 0.2386, 0.3381, 0.2526]], "relaxed_in": "r²SCAN", "starting_structure": "a calculated one from the Alexandria database"}, "values": {"magnetic_order": "antiferromagnetic", "kind_of_order_is_decided_in_this_method": true, "net_moment_μB_per_formula_unit": 0.0, "site_moments_μB": {"Ag1": [0.13, -0.13], "Ag2": [0.06, -0.06], "Np": [2.0, -2.0], "S1": [0.17, -0.17], "S2": [0.18, -0.18]}, "with_spin_orbit": {"sizes_of_spin_moments_μB": {"Np": 1.78, "S": 0.15}}, "without_it_on_the_same_k_points": {"sizes_of_spin_moments_μB": {"Np": 2.0, "S": 0.17}}, "list_of_orders": [{"order": "the ground state's order (spins opposed in none of the Np–Np pairs at 6.34 Å, 2/3 at 6.64 Å and none at 7.38 Å)", "energy_meV_per_magnetic_atom": -30}, {"order": "spins opposed in none of the Np–Np pairs at 6.34 Å, 2/3 at 6.64 Å and all at 7.38 Å", "energy_meV_per_magnetic_atom": -10.4}, {"order": "spins opposed in all of the Np–Np pairs at 6.34 Å, none at 6.64 Å and all at 7.38 Å", "energy_meV_per_magnetic_atom": -6.7}, {"order": "spins opposed in all of the Np–Np pairs at 6.34 Å, 2/3 at 6.64 Å and none at 7.38 Å", "energy_meV_per_magnetic_atom": -2.3}, {"order": "parallel spins on Np", "energy_meV_per_magnetic_atom": 0}]}, "ground_state": {"method": "r²SCAN", "program": "dft", "energy_above_hull_meV_per_atom": 90}, "notes_on_the_results": {"notes": ["The values with spin–orbit coupling rest on a further run, with no atom moved and the spins started along c. All the others leave it out. A first run with the coupling lost most or all of the spin moments, or their order, so the values with it are from a repeat, which started from larger moments and ended lower in energy. A small change in an actinide's spin doesn't show that the coupling matters little.", "By their coarse meshes of k-points, the list's energies can be several meV off.", "Spins are parallel out to 6.34 Å, and opposed in 2/3 of the Np–Np pairs at 6.64 Å and in none at 7.38 Å. The spins form alternating (010) layers, 5.8 Å apart. With its spins parallel, the net moment is 0.57 μB per formula unit, which counts the spin outside the spheres too.", "This is the lowest state found from seven collinear starts. The list's distances and energies, per Np, are from rougher runs with fewer k-points, on the structure relaxed from parallel spins. With the full k-points, and relaxed only where that promised a gain, this state lies 34 meV per Np below parallel spins. Relaxing this order promised next to no gain, so its structure is the one to which the parallel start relaxed. The list leaves out further states, from +4.3 up."]}}